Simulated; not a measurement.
{"formula": "Rh4IrPt7", "space_group": "P-3m1", "property": "magnetic ground state among collinear orders", "method": {"name": "r²SCAN", "program": "dft", "known_error": "On metals with no moment on V to Ni or in an f shell in our tests, it told rightly whether a magnet has a net moment or is an antiferromagnet in 4 of 7, gave moments to 7 of 18 that have no magnetic order, and made weak magnets' moments several times too large. Its competing phases and elements may have used any of our builds. Put on one zero, their energies agreed within 0.13 meV per atom in nine of ten, but about one magnetic run in fifty ended in another state."}, "notes": ["The values leave out spin–orbit coupling."], "caution": "Some of these results are doubtful; see the notes after them.", "values": {"magnetic_order": "none", "kind_of_order_is_decided_in_this_method": true, "net_moment_μB_per_formula_unit": 0.0, "list_of_orders": [{"order": "parallel spins (0.7 μB on Rh and 0.4 μB on Pt)", "energy_meV_per_magnetic_atom": 0}, {"order": "spins opposed in all of the Rh1–Rh1 pairs at 9.06 Å (0.3 μB on Rh and 0.2 μB on only 3/5 of the Pt)", "energy_meV_per_magnetic_atom": 1.1}, {"order": "no moments", "energy_meV_per_magnetic_atom": 4.5}]}, "structure": {"cell": {"a": 2.753, "c": 26.843}, "sites": [["Rh", "2d", "1/3", "2/3", 0.1654], ["Rh", "2d", "1/3", "2/3", 0.4177], ["Ir", "1a", 0, 0, 0], ["Pt", "1b", 0, 0, 0.5], ["Pt", "2c", 0, 0, 0.2483], ["Pt", "2d", "1/3", "2/3", 0.665], ["Pt", "2d", "1/3", "2/3", 0.9169]], "relaxed_in": "r²SCAN", "starting_structure": "a calculated one from the Alexandria database"}, "ground_state": {"method": "r²SCAN", "program": "dft", "energy_above_hull_meV_per_atom": 46}, "notes_on_the_results": {"notes": ["By their coarse meshes of k-points, the list's energies can be several meV off.", "This is the lowest state found from 40 collinear starts. The list's distances and energies, per magnetic atom, are from rougher runs with fewer k-points, on the structure relaxed from parallel spins. The atoms that count as magnetic here are all of the Rh and 1/7 of the Pt.", "With fewer k-points, parallel spins kept moments of up to 0.8 μB, which their final run lost."]}}